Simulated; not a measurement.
{"formula": "BaZnAsH", "space_group": "P3m1", "property": "spin–orbit splittings at the band edges", "method": {"name": "r²SCAN with spin–orbit coupling", "program": "dft", "known_error": "In our tests on 11 semiconductors with no atom heavier than tellurium, r²SCAN's split-off energies were typically 5% under the measured ones (in Carrier and Wei, arXiv:cond-mat/0403409), while its gaps are usually too narrow, and its spin splittings have had only one test against measurement (Sakano et al., arXiv:1205.3005)."}, "notes": ["The bands, and so the gap, were made self-consistent with spin–orbit coupling, with no atom moved.", "Coordinates of k are in the reciprocal axes of the conventional cell.", "The remaining notes are on the crystal's structure and ground state.", "The gap in r²SCAN is typically 20 to 30% too narrow, by our tests."], "structure": {"cell": {"a": 4.334, "c": 5.076}, "sites": [["Ba", "1a", 0, 0, 0], ["Zn", "1b", "1/3", "2/3", 0.4514], ["As", "1c", "2/3", "1/3", 0.545], ["H", "1b", "1/3", "2/3", 0.1139]], "relaxed_in": "r²SCAN", "starting_structure": "a calculated one from the Alexandria database"}, "values": {"r²SCAN_gap_without_the_coupling_eV": 1.42, "r²SCAN_gap_with_the_coupling_eV": 1.36, "valence_top_at": "near k = (0.02, 0, 0.5)", "conduction_bottom_at": "Γ", "valence_spin_splitting_meV": 19, "conduction_spin_splitting_meV": 0, "conduction_spin_splitting_coefficient_α_eV_Å": 0.14}, "ground_state": {"method": "r²SCAN", "program": "dft", "energy_above_hull_meV_per_atom": 0, "magnetic_order": "none"}, "notes_on_the_results": {"notes": ["Without the coupling, neither edge is a threefold level that lies clear of the other bands, so no split-off energy is given.", "Spins at the valence edge: the band's two branches lie 19 meV apart. The edge lies 0.035 Å⁻¹ from A, where time reversal makes them meet, and 15 meV higher than the band there. At A another level lies only 11 meV away, so no one linear coefficient describes it. In the directions that were tried, a step of 0.004 Å⁻¹ parts the two levels nearest the gap as an α of up to 0.70 eV Å would, which doesn't count.", "Spins at the conduction edge: the band's two branches lie within 1 meV of each other. Near Γ they part by 2αk, with a linear coefficient α of 0.14 eV Å across [0 0 1] and next to nothing along it. The spins circle round the point at right angles to k, in Rashba's pattern. Their component along any one axis makes up at most 50% of their squared length, with each direction of k weighted by its splitting squared. Rashba's pattern makes up 100% of the spins' squared length, with the same weights."]}, "run_times": {"this_property": ["r²SCAN+SOC single point with band energies (4 atoms, 135 k-points, with a search for the band edges over many further k-points): 5 s on 16 vCPUs (AMD EPYC)."]}}